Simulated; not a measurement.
{"formula": "C8H10CuN4O6", "space_group": "P-1", "property": "effective masses", "method": {"name": "r²SCAN+rVV10 without spin–orbit coupling or phonons, as the bare bands' conductivity masses, averaged over each edge's carriers at 300 K", "program": "The DFT code and BoltzTraP2 26.3.1"}, "notes": ["A carrier's mass is the harmonic mean over directions.", "The distance to the next band is the least at one k-point, among the states within 0.1 eV of the edge.", "A density-of-states mass is that of one band with both spins which would hold as many carriers.", "The moments are held in their order, which a real crystal may have lost at 300 K. Another order, even of nearly the same energy, can halve or double a heavy mass.", "Values are capped at 50 mₑ. A heavier mass is only rough, and the interpolation's noise can make it far too light.", "Coordinates of k are in the reciprocal axes of the conventional cell.", "The remaining notes are on the crystal's structure and ground state.", "r²SCAN binds monovalent Cu in oxides too weakly against divalent Cu and the metal, by about 0.1 eV for each Cu atom in our test against measurement. So it makes Cu₂O unstable against CuO and Cu, though the real one is stable.", "Without a U, the gap in r²SCAN+rVV10 of a compound with moments on an open d shell can be several times too narrow.", "r²SCAN+rVV10 can choose the wrong magnetic order, or give one to a crystal that really has none."], "caution": "Some of these results are doubtful; see the notes after them.", "values": {"electron_mass_mₑ": "over 50", "electron_masses_by_direction_mₑ": {"at 4° from c": "over 50", "at 8° from the normal to the ac plane": "over 50", "at 12° from the normal to the bc plane": "over 50"}, "electron_density_of_states_mass_mₑ": 21, "effective_density_of_conduction_states_at_300_K_per_cm3": 2.3e+21, "conduction_bottom_at": "zone-boundary point k = (0, 0, 0.5)", "distance_to_the_next_conduction_band_of_its_spin_eV": 0.0, "distance_to_the_conduction_bottom_of_the_other_spin_eV": 1.19, "hole_mass_mₑ": 13, "hole_masses_by_direction_mₑ": {"at 27° from the normal to the bc plane": 6.4, "at 17° from b": 15, "normal to the ab plane": "over 50"}, "hole_density_of_states_mass_mₑ": 7.3, "effective_density_of_valence_states_at_300_K_per_cm3": 4.9e+20, "valence_top_at": "zone-boundary point k = (0.5, 0, 0)", "distance_to_the_next_valence_band_of_its_spin_eV": 0.11, "distance_to_the_valence_top_of_the_other_spin_eV": 0.02}, "structure": {"cell": {"a": 6.793, "b": 9.031, "c": 9.794, "alpha": 103.28, "beta": 107.57, "gamma": 103.25}, "sites": [["Cu", "2i", 0.2246, 0.354, 0.1259], ["C", "2i", 0.1793, 0.0727, 0.2646], ["C", "2i", 0.1715, 0.0686, 0.4021], ["C", "2i", 0.2159, 0.3135, 0.3953], ["C", "2i", 0.241, 0.4797, 0.417], ["C", "2i", 0.2686, 0.397, 0.869], ["C", "2i", 0.2815, 0.6931, 0.3485], ["C", "2i", 0.2893, 0.7375, 0.4942], ["C", "2i", 0.3011, 0.2331, 0.8726], ["O", "2i", 0.1356, 0.7481, 0.9989], ["O", "2i", 0.2538, 0.4781, 0.9892], ["O", "2i", 0.2621, 0.4397, 0.7573], ["O", "2i", 0.2981, 0.1986, 0.9917], ["O", "2i", 0.3274, 0.1484, 0.7658], ["O", "2i", 0.3411, 0.8605, 0.8272], ["N", "2i", 0.2089, 0.2268, 0.2627], ["N", "2i", 0.1943, 0.2211, 0.4826], ["N", "2i", 0.2516, 0.532, 0.3016], ["N", "2i", 0.2626, 0.6012, 0.5353], ["H", "2i", 0.1854, 0.6544, 0.9977], ["H", "2i", 0.1655, 0.9764, 0.1699], ["H", "2i", 0.1501, 0.972, 0.4485], ["H", "2i", 0.1997, 0.7978, 0.9358], ["H", "2i", 0.2179, 0.2643, 0.595], ["H", "2i", 0.2659, 0.5943, 0.6384], ["H", "2i", 0.2997, 0.7654, 0.2767], ["H", "2i", 0.3182, 0.8513, 0.5743], ["H", "2i", 0.3472, 0.9664, 0.8162], ["H", "2i", 0.4868, 0.8695, 0.8918]], "relaxed_in": "r²SCAN+rVV10", "starting_structure": "a measured one from the Crystallography Open Database"}, "ground_state": {"method": "r²SCAN+rVV10", "program": "dft", "energy_above_hull_meV_per_atom": 153, "magnetic_order": "ferromagnetic", "kind_of_order_is_decided_in_this_method": false}, "notes_on_the_results": {"notes": ["Electrons, whose edge lies at the zone-boundary point k = (0, 0, 0.5): 240 mₑ at 4° from c, 330 at 8° from the normal to the ac plane and 1000 at 12° from the normal to the bc plane, with a harmonic mean of 360. Their density-of-states mass, that of one band with both spins which would hold as many carriers as all their valleys do, is 20.5 mₑ. At the edge's own wavevector, the next band of its spin lies 0.02 eV higher. Among the states within 0.1 eV of the edge, that vertical distance falls to zero. The other spin's edge lies about 1.19 eV higher.", "Holes, whose edge lies at the zone-boundary point k = (0.5, 0, 0): 6.44 mₑ at 27° from the normal to the bc plane, 14.6 at 17° from b and 250 normal to the ab plane, with a harmonic mean of 13.2. Their density-of-states mass, that of one band with both spins which would hold as many carriers as all their valleys do, is 7.28 mₑ. At the edge's own wavevector, the next band of its spin lies 0.25 eV lower. Among the states within 0.1 eV of the edge, that vertical distance falls to about 0.11 eV. The other spin's edge lies about 0.02 eV lower.", "HSE06 puts the conduction bottom at zone-boundary point k = (0, 0.5, −0.5), so the electrons' masses may differ from these.", "The gap of these bands, 1.72 eV, is well under HSE06's, 3.33, but HSE06 can overstate the gaps of such compounds, so either may be the nearer.", "The remaining notes are on the crystal's structure and ground state.", "Its volume ends 6% smaller than in the measured structure from which it began. The calculation leaves out thermal and zero-point expansion.", "The magnetic order is undecided, since the lowest states are too close to rank with confidence."], "on_the_method": {"known_error": "We have no test on magnets or on crystals of molecules or on bands as narrow as its electrons' and holes', whose masses depend strongly on the functional, and whose real carriers often hop as small polarons."}}, "run_times": {"this_property": ["r²SCAN+rVV10 single point with band energies, 5 runs (58 atoms, 80 k-points, spin-polarised): from 82 s (bands at 58 k-points) to 3.8 min (bands at 320 k-points) on 16 vCPUs (Intel Xeon), summing to 12 min.", "BoltzTraP2, band interpolation and Boltzmann transport (58 atoms, 10 bands, 265 irreducible k-points): 5 s on 4 vCPUs (AMD EPYC).", "Together these used 3.2 vCPU-hours."]}}